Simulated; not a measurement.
{"formula": "BaCoTeO5", "space_group": "C2/c", "property": "relaxed structure and formation energy", "method": {"name": "r²SCAN+U (U = 2.3 eV on Co)", "program": "dft", "known_error": "On oxides and halides with a U in our tests, it missed measured formation enthalpies by 0.03 eV per atom and volumes by 1% on average. Its competing phases and elements may have used any of our builds. Put on one zero, their energies agreed within 0.13 meV per atom in nine of ten, but about one magnetic run in fifty ended in another state."}, "notes": ["The values with spin–orbit coupling rest on a further run, with no atom moved and the spins started along c. All the others leave it out.", "The hull is built from a list of measured and predicted phases of these elements, in the same method. Most of those were relaxed by a learned potential and then loosely by DFT, which in a few left the potential's cell as it was.", "The energies of the metals with a U, and of O₂, F₂ and Cl₂, each have a shift that is fitted to measured formation enthalpies.", "A label such as O1 counts that element's sites, in the structure's order.", "The formation energy is relative to bcc Ba, Co's fitted energy, trigonal Te and O₂'s fitted energy.", "Our list of phases has no other structure of this formula, so none was compared.", "Its gap is called direct or indirect in the zone of the magnetic cell, which is twice as large as the crystal's primitive cell and folds its bands.", "In our tests on oxides, the gap in r²SCAN with a U missed measured ones by 0.5 eV on average, and was about as often too wide as too narrow.", "r²SCAN+U can choose the wrong magnetic order, or give one to a crystal that really has none."], "caution": "Some of these results are doubtful; see the notes after them.", "values": {"formation_energy_eV_per_atom": -1.836, "energy_above_hull_meV_per_atom": 32, "band_gap_eV": 1.91, "gap_is_direct": false, "least_direct_gap_eV": 1.96, "density_g_per_cm3": 5.79, "volume_Å3_per_atom": 14.48, "magnetic_order": "antiferromagnetic", "kind_of_order_is_decided_in_this_method": true, "net_moment_μB_per_formula_unit": 0.0, "formation_energy_with_spin_orbit_eV_per_atom": -1.827, "band_gap_with_spin_orbit_eV": 1.91, "dimensions_of_bonding": 3, "is_polar": false, "nearest_neighbours_Å": {"Te–O": 1.92, "Co–O": 1.97, "Ba–O": 2.64}, "neighbours": {"Ba": "9 O (7 at 2.64 to 2.77 and 2 at 3.46 Å) and 1 Co at 3.43 Å [2 more O at 3.82 Å]", "Co": "4 O (2 at 1.97 and 2 at 2.01 Å) [CoO₄ tetrahedron, angles 102 to 116°]", "Te": "6 O (2 at 1.92, 2 at 1.93 and 2 at 1.95 Å) [TeO₆ octahedron, angles 86 to 94°]", "O1": "2 Te at 1.95 Å (145° apart) and 1 Ba at 2.67 Å", "O2": "1 Te at 1.92 Å, 1 Co at 1.97 Å (Te–O–Co 129°) and 2 Ba at 2.64 and 2.77 Å", "O3": "1 Te at 1.93 Å, 1 Co at 2.01 Å (Te–O–Co 145°) and 2 Ba at 2.67 and 3.46 Å"}, "shortest_distances_of_other_pairs_Å": {"Ba–Te": 3.63}, "lowest_mixture_of_other_formulas": [{"formula": "BaTeO4", "space_group": "Pbcn", "share_of_atoms": 0.375, "formation_energy_eV_per_atom": -2.047, "structure_is_from": "the Materials Project"}, {"formula": "Co3TeO6", "space_group": "C2/c", "share_of_atoms": 0.312, "formation_energy_eV_per_atom": -1.3, "structure_is_from": "the Materials Project"}, {"formula": "Ba2CoTeO6", "space_group": "P-3m1", "share_of_atoms": 0.312, "formation_energy_eV_per_atom": -2.221, "structure_is_from": "OQMD"}], "energy_above_that_mixture_meV_per_atom": 32}, "structure": {"cell": {"a": 6.959, "b": 9.649, "c": 7.454, "beta": 112.23}, "sites": [["Ba", "4e", 0, 0.3367, 0.25], ["Co", "4e", 0, 0.6924, 0.25], ["Te", "4a", 0, 0, 0], ["O", "4e", 0, 0.0605, 0.25], ["O", "8f", 0.0912, 0.1843, 0.5873], ["O", "8f", 0.2154, 0.4389, 0.9225]], "relaxed_in": "r²SCAN+U (U = 2.3 eV on Co)", "before_relaxation": {"source": "a calculated one from the Alexandria database", "space_group": "C2/c", "cell": {"a": 7.202, "b": 9.767, "c": 7.597, "beta": 114.55}, "sites": [["Ba", "4e", 0, 0.3348, 0.25], ["Co", "4e", 0, 0.695, 0.25], ["Te", "4a", 0, 0, 0], ["O", "4e", 0, 0.0606, 0.25], ["O", "8f", 0.09, 0.186, 0.5895], ["O", "8f", 0.2158, 0.4403, 0.9105]]}}, "notes_on_the_results": {"notes": ["A learned potential took the relaxation's first steps, and DFT finished it. Its relaxation looked for no distortion of lower symmetry, except any that an order of spins or orbitals brings. A separate calculation of its harmonic phonons, in the same method, gave an imaginary mode. That may mean that the crystal would distort at 0 K, but in a metal or a magnet it can also be only an error of that calculation. These values are for the structure as given.", "Through its 9 O, Ba shares edges with 4 Ba, 3 Co and 4 Te, and corners with 2 Co and 2 Te. Through its 4 O, Co shares edges with 3 Ba, and corners with 2 Ba and 4 Te. Through its 6 O, Te shares edges with 4 Ba, and corners with 2 Ba, 4 Co and 2 Te (Te–O–Te 145°).", "Occupations of the d shells' natural orbitals, out of 1 for each spin, with U = 2.3 eV on Co: Co, majority 1.00 × 2, 0.99 × 3 and minority 1.00, 0.99, 0.11, 0.09, 0.08.", "The electrons with a U may settle in several states, and this is the lowest that a search found in this cell."]}, "run_times": {"relaxation_and_ground_state": ["The learned potential PET-OMat, first guess at the structure, which DFT may not use (16 atoms): 8 s on 4 vCPUs (AMD EPYC).", "r²SCAN+U single point, 11 runs: from 13 s (16 atoms, 45 k-points, light settings) to 29 s (16 atoms, 45 k-points, spin-polarised, light settings) on 4 vCPUs (AMD EPYC), summing to 3.9 min.", "r²SCAN+U single point, 10 runs (spin-polarised): from 9 s (32 atoms, 24 k-points, light settings) to 36 s (32 atoms, 90 k-points) on 16 vCPUs (AMD EPYC), summing to 2.9 min.", "r²SCAN+U search for the lowest filling of the orbitals, 2 runs (spin-polarised, light settings): 30 s (32 atoms, 8 k-points) and 67 s (16 atoms, 18 k-points) on 4 vCPUs (AMD EPYC).", "r²SCAN+U relaxation (16 atoms, 45 k-points, spin-polarised, 6 steps): 20 s on 16 vCPUs (AMD EPYC).", "r²SCAN+U single point with band energies, 3 runs (32 atoms, spin-polarised): from 14 s (16 k-points, bands at 13 k-points) to 61 s (90 k-points, bands at 71 k-points) on 16 vCPUs (AMD EPYC), summing to 1.9 min.", "r²SCAN+U+SOC single point with band energies (32 atoms, 16 k-points, bands at 13 k-points): 6.0 min on 16 vCPUs (AMD EPYC).", "Together these used 3.4 vCPU-hours."]}}